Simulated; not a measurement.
{"formula": "V4ZnGeN2", "space_group": "P-6m2", "property": "relaxed structure and formation energy", "method": {"name": "r²SCAN", "program": "dft", "known_error": "On magnetic metals in our tests, it missed measured formation enthalpies by 0.08 eV per atom and volumes by 2% on average. Its competing phases and elements may have used any of our builds. Put on one zero, their energies agreed within 0.13 meV per atom in nine of ten, but about one magnetic run in fifty ended in another state."}, "notes": ["A learned potential took the relaxation's first steps, and DFT finished it. No distortion of lower symmetry was looked for, except any that an order of spins or orbitals brings, so the crystal may be unstable against one.", "The hull is built from a list of measured and predicted phases of these elements, in the same method. Most of those were relaxed by a learned potential and then loosely by DFT, which in a few left the potential's cell as it was.", "In our tests the cohesive energies of 22 transition metals missed by 0.4 eV per atom on average, and a compound carries its elements' errors in proportion.", "The states at the Fermi level are averaged over about 0.1 eV.", "A label such as V1 counts that element's sites, in the structure's order.", "The formation energy is relative to bcc V, hcp Zn, diamond Ge and N₂ molecules.", "Our list of phases has no other structure of this formula, so none was compared."], "caution": "Some of these results are doubtful; see the notes after them.", "structure": {"cell": {"a": 2.946, "c": 12.542}, "sites": [["V", "2g", 0, 0, 0.3389], ["V", "2h", "1/3", "2/3", 0.1707], ["Zn", "1a", 0, 0, 0], ["Ge", "1d", "1/3", "2/3", 0.5], ["N", "2i", "2/3", "1/3", 0.2535]], "relaxed_in": "r²SCAN", "before_relaxation": {"source": "a calculated one from the Open Quantum Materials Database", "space_group": "P-6m2", "cell": {"a": 2.932, "c": 12.516}, "sites": [["V", "2g", 0, 0, 0.3403], ["V", "2h", "1/3", "2/3", 0.1709], ["Zn", "1a", 0, 0, 0], ["Ge", "1d", "1/3", "2/3", 0.5], ["N", "2i", "2/3", "1/3", 0.2535]]}}, "values": {"formation_energy_eV_per_atom": -0.767, "energy_above_hull_meV_per_atom": 83, "cohesive_energy_eV_per_atom": 4.97, "band_gap_eV": 0.0, "states_at_fermi_level_per_eV_per_atom": 0.45, "unenhanced_sommerfeld_coefficient_mJ_per_K2_per_mol_of_atoms": 1.07, "density_g_per_cm3": 6.52, "volume_Å3_per_atom": 11.78, "magnetic_order": "antiferromagnetic", "kind_of_order_is_decided_in_this_method": true, "net_moment_μB_per_formula_unit": 0.0, "dimensions_of_bonding": 3, "is_polar": false, "nearest_neighbours_Å": {"V–N": 1.99, "V–Ge": 2.64, "V–Zn": 2.73}, "neighbours": {"V1": "3 N at 2.01 Å, 3 Ge at 2.64 Å and 9 V (3 at 2.71 and 6 at 2.95 Å)", "V2": "3 N at 1.99 Å, 9 V (3 at 2.71 and 6 at 2.95 Å) and 3 Zn at 2.73 Å", "Zn": "6 V at 2.73 Å and 6 Zn at 2.95 Å [anticuboctahedron]", "Ge": "6 V at 2.64 Å and 6 Ge at 2.95 Å [anticuboctahedron]", "N": "6 V (3 at 1.99 and 3 at 2.01 Å) [NV₆ octahedron, angles 85 to 95°]"}, "lowest_mixture_of_other_formulas": [{"formula": "VN", "space_group": "P-6m2", "share_of_atoms": 0.396, "formation_energy_eV_per_atom": -1.355, "structure_is_from": "the Materials Project"}, {"formula": "V10Ge6N", "space_group": "P-31m", "share_of_atoms": 0.354, "formation_energy_eV_per_atom": -0.543, "structure_is_by_analogy": true}, {"formula": "V3Zn2N", "space_group": "P4_132", "share_of_atoms": 0.188, "formation_energy_eV_per_atom": -0.646, "structure_is_from": "the Materials Project"}, {"formula": "Zn", "share_of_atoms": 0.062}], "energy_above_that_mixture_meV_per_atom": 83}, "notes_on_the_results": {"notes": ["Through its 3 N, each V shares edges with 3 V, and corners with 9 V (V–N–V 94 to 179°). That count leaves out Zn and Ge.", "DFT often gives a metal weak moments that the real one lacks, so this one's may not be real."]}, "run_times": {"relaxation_and_ground_state": ["The learned potential PET-OMat, first guess at the structure, which DFT may not use (8 atoms): 13 s on 4 vCPUs (AMD EPYC).", "r²SCAN single point, 15 runs: from 5 s (8 atoms, 576 k-points, light settings) to 33 s (16 atoms, 288 k-points, spin-polarised, light settings) on 4 vCPUs (AMD EPYC), summing to 4.3 min.", "r²SCAN single point, 10 runs (16 atoms, spin-polarised): from 10 s (216 k-points, light settings) to 40 s (600 k-points) on 16 vCPUs (AMD EPYC), summing to 3.0 min.", "r²SCAN relaxation, 7 runs: from 12 s (8 atoms, 1,156 k-points, 5 steps) to 38 s (16 atoms, 600 k-points, spin-polarised, 4 steps) on 16 vCPUs (AMD EPYC), summing to 2.6 min.", "r²SCAN relaxation (8 atoms, 507 k-points, 6 steps): 15 s on 4 vCPUs (AMD EPYC).", "r²SCAN single point (8 atoms, 128 k-points, spin-polarised): 49 s on 4 vCPUs (AMD EPYC).", "r²SCAN single point with band energies (16 atoms, 600 k-points, bands at 122 k-points, spin-polarised): 50 s on 16 vCPUs (AMD EPYC).", "Together these used 2.1 vCPU-hours."]}}